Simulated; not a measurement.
{"material": "amorphous SiO₂/largely crystalline HfO₂ with an oxide layer of 75% La and 25% Ac", "family": "dipole layers between amorphous silica and largely crystalline hafnia", "design": {"dopant": "Ac", "codopant": "La", "share": 75}, "added_cations_1e14_per_cm2": {"Ac": 1.81, "La": 5.44}, "method": "Learned potentials made this structure. NEP89 quenched the two films, and PET-MAD relaxed them, and then, with every mass set to 25 u, melted the middle of the stack at 5000 K, held it at 3200 K for 4.5 ps, cooled it to 1400 K in 9 ps and then to 100 K, and relaxed it. r²SCAN at 500 eV (PAW, Γ point, dipole correction) then relaxed it for up to 12 steps, towards 0.12 eV/Å. Atoms tagged 0 stayed where the potentials put them, and those tagged 2 moved as one body. The undoped stacks' and crystalline oxides' values were calculated beforehand in the DFT code, with the same PAW files. A threshold shift is the vacuum step of a blank, which is the same stack with a layer of HfO₂, less this stack's.", "check_against_measurements": "This method missed its check: for six elements, differences between mean shifts were 0.32 V off, where 0.25 was allowed and predicting no change gives 0.44. That supports a large change's direction, and not its size. The other quantities are unchecked. No measured shift was compared for Ac.", "limits": "There is no silicon channel, gate metal or fixed charge, and the layer was put at the interface by hand. The potentials have no explicit long-range electrostatics. PET-MAD's energies favour large dipoles more than r²SCAN's do, so it probably exaggerates differences between layers. The slab's free faces can set its gap. The melt's height is fixed by an assumed volume for each oxide, which the added thickness mostly repeats.", "note": "This is one small glass. Its step scatters from glass to glass by 0.6 to 1.2 V, depending on the layer, so only the mean of many is a prediction. A state's shares are as the DFT code divides it among the atoms, and another division would give other shares.", "zero_of_the_shifts": "The blank only adds HfO₂ to HfO₂, which should shift nothing, yet its vacuum step lies 0.26 ± 0.05 V from that of the stack with no layer, for an unknown cause. So the zero of these shifts is unsure by about that much, and those from the blank were mostly more negative than the measured ones.", "threshold_shift_of_all_cells_V": {"mean": -0.598, "standard_error": 0.068, "cells": 128, "mean_from_the_stack_with_no_layer": -0.333}, "r2SCAN": {"vacuum_step_hafnia_less_silica_eV": -1.282, "slab_gap_eV": 4.351, "highest_filled_state_shares": {"O": 0.92, "Si": 0.0, "Hf": 0.03, "Ac": 0.02, "La": 0.02}, "lowest_empty_state_shares": {"O": 0.22, "Si": 0.01, "Hf": 0.04, "Ac": 0.01, "La": 0.73}, "threshold_shift_V": -0.548, "largest_force_left_eV_per_angstrom": 0.065, "dopants": {"Ac": {"effective_coordination_number": 6.43, "oxygen_bond_angstrom": 2.538, "share_of_its_oxygens_on_Si": 0.21, "share_of_its_oxygens_on_Hf": 0.79}, "La": {"effective_coordination_number": 4.84, "oxygen_bond_angstrom": 2.403, "share_of_its_oxygens_on_Si": 0.61, "share_of_its_oxygens_on_Hf": 0.46}}, "Si_O_Si_bridges": 41, "oxygens_on_one_Si": 14, "O_O_bonds": 0}, "structure_from_the_learned_potentials": {"cell_angstrom": [10.5, 10.5, 30.0], "elements": "O O Si O O Si O O O O Si Si O Si O O Si Si Si O Si O O O Si Si O O O O Si Si O O O O Si O O O O O Si O Si Si O Si O O O O Si O O O O O O O O Si O Si Si Si O O Si O O O O O Hf O O O O O O Hf Hf Hf Hf O Hf Hf O O O O O O O Hf O Hf O O O O O O Hf O Hf Hf O O Hf O Hf O O O O O Hf Hf Hf O O Hf O O O Hf O O O Hf Hf O O Hf O O O O Hf Hf O O Ac O La O O Ac O La La O O O O O La La O La O O", "tags": "10011100110111100111001010010100011010000001010000110001011001111111010121122121211112211111222221211221122211222122111111112222111221221211222211111111111111111111", "positions_angstrom": [[3.918, 4.822, 13.808], [4.109, 6.675, 7.588], [1.584, 4.051, 8.111], [10.144, 9.478, 14.18], [7.491, 6.067, 10.973], [1.184, 3.64, 11.142], [2.352, 7.379, 5.835], [8.678, 5.124, 7.728], [4.451, 1.964, 10.19], [8.293, 3.791, 9.709], [1.629, 8.667, 6.555], [10.215, 5.243, 13.463], [6.183, 5.998, 14.659], [1.53, 9.252, 9.643], [6.7, 1.345, 11.627], [1.655, 8.47, 8.181], [7.398, 9.168, 8.644], [0.611, 0.325, 14.077], [10.438, 7.903, 14.565], [4.783, 2.484, 12.831], [3.836, 0.393, 6.413], [2.869, 3.189, 7.643], [10.021, 1.455, 14.489], [0.127, 3.354, 7.947], [3.452, 3.33, 13.315], [7.943, 5.652, 6.364], [7.91, 9.407, 5.544], [2.028, 8.298, 10.834], [6.96, 10.434, 7.724], [2.368, 0.176, 9.814], [5.672, 6.67, 8.008], [6.789, 10.482, 6.103], [5.194, 10.15, 5.863], [0.087, 9.993, 10.064], [7.224, 9.457, 12.708], [5.534, 3.272, 6.769], [4.581, 6.214, 14.412], [0.074, 8.82, 6.067], [6.182, 8.06, 8.703], [6.534, 6.389, 6.676], [7.602, 4.289, 5.492], [2.514, 9.981, 6.161], [3.943, 3.288, 6.414], [4.656, 9.931, 10.609], [9.007, 8.393, 6.27], [7.596, 10.461, 11.533], [3.984, 0.674, 8.018], [2.973, 6.073, 6.582], [8.116, 2.613, 7.395], [3.692, 1.853, 5.659], [0.418, 2.218, 10.82], [1.618, 4.299, 9.733], [9.042, 3.619, 8.242], [3.614, 4.779, 5.759], [7.008, 1.477, 5.459], [10.045, 6.908, 13.287], [8.846, 6.849, 5.717], [2.536, 3.431, 11.986], [1.076, 0.317, 12.474], [8.65, 8.45, 7.868], [5.913, 5.393, 8.976], [3.959, 0.502, 9.623], [9.06, 0.705, 11.806], [0.087, 0.672, 11.196], [5.469, 2.389, 11.352], [7.006, 4.817, 10.098], [0.171, 4.56, 12.035], [6.133, 3.831, 11.085], [7.038, 2.917, 6.229], [7.699, 9.713, 10.115], [1.665, 5.462, 7.333], [6.814, 8.992, 16.198], [0.424, 5.935, 24.535], [3.644, 7.549, 18.576], [2.83, 3.931, 20.368], [8.064, 7.677, 22.526], [5.344, 0.681, 22.721], [1.214, 6.191, 17.378], [8.108, 2.425, 24.481], [0.6, 4.842, 14.713], [0.419, 2.436, 24.54], [2.391, 7.828, 16.711], [2.863, 7.889, 20.424], [0.022, 5.97, 18.975], [5.004, 5.826, 18.803], [0.417, 9.438, 24.541], [6.816, 4.176, 24.108], [7.87, 7.609, 20.377], [3.817, 0.34, 18.481], [4.195, 2.405, 20.894], [9.101, 7.592, 18.711], [6.638, 5.844, 20.09], [8.064, 4.174, 22.523], [8.108, 9.422, 24.487], [5.343, 4.181, 22.718], [1.566, 7.687, 24.112], [0.094, 0.683, 22.724], [3.146, 0.678, 20.318], [2.814, 7.692, 22.525], [6.839, 2.855, 19.318], [6.002, 7.178, 17.729], [8.064, 0.673, 22.528], [5.343, 7.684, 22.72], [9.123, 2.556, 20.804], [6.184, 2.542, 17.319], [0.092, 7.686, 22.725], [4.228, 2.432, 23.007], [6.815, 7.677, 24.111], [3.848, 9.305, 16.423], [9.042, 4.548, 18.535], [1.564, 0.686, 24.115], [8.113, 5.921, 24.481], [9.479, 2.43, 23.01], [6.019, 4.571, 17.454], [5.667, 2.429, 24.535], [2.86, 9.438, 24.486], [3.591, 4.377, 18.589], [1.638, 9.788, 20.25], [7.988, 4.213, 20.314], [5.496, 9.175, 17.69], [0.037, 9.204, 19.217], [0.986, 7.412, 19.97], [1.787, 2.138, 20.115], [2.999, 0.814, 16.578], [2.815, 4.184, 22.522], [2.865, 5.936, 24.476], [2.862, 2.439, 24.484], [9.481, 5.93, 23.009], [9.302, 7.692, 15.681], [6.547, 8.893, 19.623], [3.818, 5.965, 20.754], [9.477, 9.433, 23.012], [6.813, 0.676, 24.112], [4.121, 9.42, 20.929], [5.671, 5.93, 24.532], [4.232, 5.933, 23.004], [9.194, 5.921, 20.841], [0.093, 4.181, 22.724], [8.643, 4.806, 13.719], [9.138, 9.255, 20.837], [1.569, 4.184, 24.11], [4.227, 9.433, 23.011], [5.666, 9.429, 24.539], [2.814, 0.69, 22.529], [7.334, 0.633, 20.198], [2.704, 2.66, 14.532], [3.364, 9.156, 12.357], [1.102, 9.162, 17.504], [9.403, 0.28, 18.527], [7.708, 6.125, 16.556], [4.56, 7.396, 13.285], [7.307, 7.14, 12.86], [2.366, 4.265, 16.162], [1.618, 2.12, 17.152], [4.469, 2.124, 16.466], [1.498, 7.771, 14.896], [7.537, 2.289, 15.85], [1.96, 0.111, 14.902], [8.519, 10.277, 16.278], [8.205, 2.587, 13.675], [1.017, 4.502, 19.789], [0.003, 2.43, 18.783], [3.731, 6.403, 15.797], [6.558, 0.516, 17.83]]}, "structure_after_r2SCAN": {"cell_angstrom": [10.5, 10.5, 30.0], "elements": "O O Si O O Si O O O O Si Si O Si O O Si Si Si O Si O O O Si Si O O O O Si Si O O O O Si O O O O O Si O Si Si O Si O O O O Si O O O O O O O O Si O Si Si Si O O Si O O O O O Hf O O O O O O Hf Hf Hf Hf O Hf Hf O O O O O O O Hf O Hf O O O O O O Hf O Hf Hf O O Hf O Hf O O O O O Hf Hf Hf O O Hf O O O Hf O O O Hf Hf O O Hf O O O O Hf Hf O O Ac O La O O Ac O La La O O O O O La La O La O O", "tags": "10011100110111100111001010010100011010000001010000110001011001111111010121122121211112211111222221211221122211222122111111112222111221221211222211111111111111111111", "positions_angstrom": [[3.918, 4.531, 13.642], [4.109, 6.675, 7.588], [1.584, 4.051, 8.111], [10.365, 9.279, 13.724], [7.499, 6.034, 10.991], [1.194, 3.48, 10.992], [2.352, 7.379, 5.835], [8.678, 5.124, 7.728], [4.542, 1.899, 10.087], [8.284, 3.785, 9.701], [1.629, 8.667, 6.555], [10.326, 5.098, 13.288], [6.272, 5.631, 14.382], [1.557, 9.186, 9.64], [6.832, 1.337, 11.513], [1.655, 8.47, 8.181], [7.398, 9.168, 8.644], [0.768, 0.168, 13.793], [10.623, 7.719, 14.144], [4.796, 2.238, 12.701], [3.836, 0.393, 6.413], [2.869, 3.189, 7.643], [10.171, 1.204, 14.364], [0.127, 3.354, 7.947], [3.449, 3.05, 13.13], [7.943, 5.652, 6.364], [7.91, 9.407, 5.544], [2.024, 8.226, 10.826], [6.96, 10.434, 7.724], [2.38, 0.111, 9.769], [5.672, 6.67, 8.008], [6.789, 10.482, 6.103], [5.194, 10.15, 5.863], [0.087, 9.886, 9.95], [7.427, 9.545, 12.78], [5.534, 3.272, 6.769], [4.685, 5.888, 14.188], [0.074, 8.82, 6.067], [6.182, 8.06, 8.703], [6.534, 6.389, 6.676], [7.602, 4.289, 5.492], [2.514, 9.981, 6.161], [3.943, 3.288, 6.414], [4.658, 9.871, 10.617], [9.007, 8.393, 6.27], [7.707, 10.451, 11.506], [3.984, 0.674, 8.018], [2.973, 6.073, 6.582], [8.116, 2.613, 7.395], [3.692, 1.853, 5.659], [0.472, 2.12, 10.447], [1.63, 4.348, 9.711], [9.042, 3.619, 8.242], [3.614, 4.779, 5.759], [7.008, 1.477, 5.459], [10.286, 6.701, 12.885], [8.846, 6.849, 5.717], [2.536, 3.206, 11.812], [1.201, 0.388, 12.225], [8.65, 8.45, 7.868], [5.913, 5.393, 8.976], [3.974, 0.434, 9.62], [9.174, 0.714, 11.666], [0.167, 0.63, 10.982], [5.539, 2.306, 11.265], [6.994, 4.807, 10.106], [0.066, 4.182, 11.94], [6.124, 3.791, 11.063], [7.038, 2.917, 6.229], [7.725, 9.642, 10.128], [1.665, 5.462, 7.333], [6.87, 8.608, 15.644], [0.527, 5.549, 24.102], [3.771, 7.247, 18.168], [2.978, 3.549, 19.945], [8.167, 7.29, 22.094], [5.447, 0.295, 22.289], [1.331, 5.908, 17.024], [8.212, 2.038, 24.048], [0.78, 4.675, 14.47], [0.522, 2.049, 24.108], [2.503, 7.544, 16.351], [2.965, 7.53, 20.002], [0.156, 5.603, 18.611], [5.149, 5.505, 18.367], [0.52, 9.051, 24.109], [6.92, 3.789, 23.675], [7.974, 7.234, 19.943], [3.946, 0.036, 18.054], [4.323, 2.019, 20.468], [9.219, 7.205, 18.282], [6.763, 5.477, 19.678], [8.167, 3.787, 22.09], [8.212, 9.035, 24.054], [5.446, 3.794, 22.285], [1.669, 7.3, 23.68], [0.197, 0.297, 22.292], [3.242, 0.308, 19.883], [2.917, 7.306, 22.093], [6.951, 2.492, 18.911], [6.167, 6.833, 17.304], [8.167, 0.286, 22.096], [5.446, 7.298, 22.287], [9.231, 2.183, 20.392], [6.315, 2.22, 16.926], [0.195, 7.299, 22.293], [4.331, 2.045, 22.575], [6.918, 7.29, 23.678], [3.962, 9.002, 15.996], [9.184, 4.16, 18.127], [1.667, 0.299, 23.683], [8.216, 5.534, 24.049], [9.583, 2.044, 22.577], [6.175, 4.24, 17.074], [5.77, 2.043, 24.102], [2.963, 9.051, 24.053], [3.757, 4.014, 18.182], [1.748, 9.419, 19.768], [8.102, 3.836, 19.892], [5.636, 8.801, 17.195], [0.114, 8.838, 18.771], [1.082, 7.059, 19.594], [1.896, 1.779, 19.747], [3.167, 0.557, 16.172], [2.918, 3.797, 22.089], [2.968, 5.55, 24.044], [2.965, 2.052, 24.051], [9.585, 5.543, 22.576], [9.402, 7.504, 15.177], [6.669, 8.512, 19.187], [3.942, 5.601, 20.329], [9.581, 9.046, 22.58], [6.916, 0.29, 23.68], [4.218, 9.053, 20.508], [5.774, 5.543, 24.099], [4.335, 5.546, 22.571], [9.318, 5.538, 20.421], [0.197, 3.794, 22.291], [8.768, 4.779, 13.723], [9.238, 8.876, 20.411], [1.672, 3.797, 23.678], [4.33, 9.047, 22.578], [5.77, 9.042, 24.106], [2.918, 0.304, 22.096], [7.446, 0.249, 19.762], [2.685, 2.327, 14.306], [3.393, 8.934, 12.403], [1.167, 8.841, 17.068], [9.491, -0.088, 18.079], [7.955, 5.724, 16.208], [4.677, 7.127, 13.124], [7.345, 7.147, 12.882], [2.501, 3.985, 15.939], [1.789, 1.781, 16.846], [4.617, 1.87, 16.037], [1.682, 7.548, 14.497], [7.694, 2.047, 15.501], [2.158, -0.206, 14.5], [8.558, 9.979, 15.758], [8.46, 2.526, 13.429], [1.188, 4.122, 19.317], [0.108, 2.039, 18.382], [3.871, 6.091, 15.591], [6.675, 0.144, 17.326]]}, "run_times": ["melt and quench of 2 cells with the learned potential PET-MAD, 64 runs (164 atoms): 1,995 to 6,386 s each on 4 vCPUs (AMD EPYC, Intel Xeon).", "r²SCAN relaxation, 128 runs (164 atoms): 280 to 3,078 s each on 16 vCPUs (AMD EPYC, Intel Xeon).", "HSE06 single point, 4 runs (164 atoms): 790 to 1,304 s each on 16 vCPUs (AMD EPYC, Intel Xeon)."]}